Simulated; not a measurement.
{"formula": "Rb3Np2PuTe6", "space_group": "P-31m", "property": "orbital make-up of the electronic states", "method": {"name": "r²SCAN+rVV10, with Löwdin's projections of the states", "program": "our DFT code", "known_error": "In our tests on 61 crystals, our DFT code and VASP agreed within 0.05 eV on a centre and 1 point on a share nine times in ten, but another choice of orbitals often changes a share by 10 to 60% of itself, and typically moves a centre by 0.1 eV, or by 0.3 for an early metal's d and 0.7 for a metal's p."}, "notes": ["Our DFT code projects the states on free atoms' orbitals, made orthogonal by Löwdin's method, and our own script averages over energy, so counts and shares are approximate.", "A shell's centre is the mean energy of the middle 80% of its filled states, over all its element's atoms, and its marks are the means around their 10% and 90% points. Its count includes its share of the bonds, so a formally empty shell has one too.", "Energies are from the valence-band top, and states are counted down to −12 eV, or −17 for Rb 4p, Np 6d, Pu 6d, Te 5s and Te 5p. A shell may have gaps between its marks, so its centre is a mean and needn't be a level. Weight in a distant band can pull a mark far out, and the centre too.", "In reality the 5f states of Np and Pu are much changed by spin–orbit coupling and by correlation, which are left out, so their figures are only a rough guide.", "The shares of the highest filled and the lowest empty state are means over any states that are degenerate with them. Those within 0.3 eV can differ, since a flatter band nearby can outweigh that state.", "The rest of the states lies in shells that aren't named, such as most elements' outer s, or in no orbital, as between the atoms. Most metals' empty p shells aren't projected on, so their neighbours' counts and shares take in part of that weight.", "The d shells of Np and Pu are wide enough to take in part of the neighbours' states, so their weight in the filled states can be too high.", "These states are calculated without spin–orbit coupling, which would split Rb 4p and Te 5p.", "The remaining notes are on the crystal's structure and ground state.", "A partly filled 5f shell has several states in r²SCAN, and a calculation can end in one that is up to 0.1 eV per atom above the lowest, with another gap and another ranking of the magnetic orders.", "The ground state's moments on neptunium and plutonium are the spins alone, without the orbital moments that spin–orbit coupling brings. The real moments on neptunium and plutonium, and their order, may be quite different, or they may vanish.", "With moments on an open 5f shell, the gap in r²SCAN+rVV10 was typically one to two thirds of HSE06's in our tests, both without spin–orbit coupling, which may narrow them.", "r²SCAN+rVV10 can choose the wrong magnetic order, or give one to a crystal that really has none."], "caution": "The crystal's structure or ground state is in some doubt; see the notes after the results.", "values": {"filled_shells": {"Rb 4p": {"electrons_per_atom": 6.0, "centre_eV": -11.74, "lower_mark_eV": -11.9, "upper_mark_eV": -11.4}, "Np 6d": {"electrons_per_atom": 1.9, "centre_eV": null, "lower_mark_eV": null, "upper_mark_eV": -1.5}, "Np 5f": {"electrons_per_atom": 4.2, "centre_eV": -0.57, "lower_mark_eV": -1.5, "upper_mark_eV": -0.2}, "Pu 6d": {"electrons_per_atom": 2.1, "centre_eV": null, "lower_mark_eV": null, "upper_mark_eV": -1.5}, "Pu 5f": {"electrons_per_atom": 5.4, "centre_eV": -0.85, "lower_mark_eV": -1.8, "upper_mark_eV": -0.4}, "Te 5s": {"electrons_per_atom": 1.7, "centre_eV": -10.38, "lower_mark_eV": -10.9, "upper_mark_eV": -10.0}, "Te 5p": {"electrons_per_atom": 4.7, "centre_eV": -2.03, "lower_mark_eV": -3.1, "upper_mark_eV": -1.1}}, "shares_within_0.3_eV_of_the_valence_band_top_percent": {"Np 5f": 63, "Te 5p": 22, "Pu 5f": 11, "Np 6d": 2, "Pu 6d": 1, "the rest": 1}, "shares_within_0.3_eV_of_the_conduction_band_bottom_percent": {"Pu 5f": 85, "Te 5p": 8, "Np 6d": 3, "Np 5f": 2, "the rest": 2}, "shares_of_the_highest_filled_state_percent": {"Np 5f": 55, "Te 5p": 37, "Pu 5f": 6, "Np 6d": 1, "the rest": 1}, "shares_of_the_lowest_empty_state_percent": {"Pu 5f": 90, "Np 6d": 4, "Te 5p": 4, "Np 5f": 1, "the rest": 1}}, "structure": {"cell": {"a": 7.923, "c": 8.655}, "sites": [["Rb", "1a", 0, 0, 0], ["Rb", "2c", "1/3", "2/3", 0], ["Np", "2d", "1/3", "2/3", 0.5], ["Pu", "1b", 0, 0, 0.5], ["Te", "6k", 0.3326, 0, 0.2961]], "relaxed_in": "r²SCAN+rVV10", "starting_structure": "a calculated one from the Alexandria database"}, "ground_state": {"method": "r²SCAN+rVV10", "program": "our DFT code", "energy_above_hull_meV_per_atom": 31, "magnetic_order": "antiferromagnetic"}, "notes_on_the_results": {"notes": ["Part of Np 6d lies far down, among the s bands, which pull its lower mark down to −10.3 eV, and can pull its centre too, which comes out at −3.10 eV, so neither is given as a value.", "Part of Pu 6d lies far down, among the s bands, which pull its lower mark down to −10.4 eV, and can pull its centre too, which comes out at −3.52 eV, so neither is given as a value.", "The highest energy at which Rb 4p holds most of the states is −11.61 eV, and the next band begins 0.50 eV above that.", "The remaining notes are on the crystal's structure and ground state.", "In its magnetic order, a distortion strains the crystal by up to 0.6% and shifts atoms by up to 0.01 Å, which is averaged out in the structure that is given.", "The ground state's band edges weren't searched for again with spin–orbit coupling, so its gap with that may be too wide."]}, "run_times": {"this_property": ["Our DFT code, r²SCAN+rVV10 single point with density of states (24 atoms, 48 k-points, 196-point k-mesh for the density of states, spin-polarised): 18 min on 16 vCPUs (AMD EPYC)."]}}